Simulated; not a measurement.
{"formula": "Sr3GaSb", "space_group": "C2/m", "property": "relaxed structure and formation energy", "method": {"name": "r²SCAN+rVV10", "program": "dft"}, "notes": ["A learned potential took the relaxation's first steps, and DFT finished it. No distortion of lower symmetry was looked for, except any that an order of spins or orbitals brings, so the crystal may be unstable against one.", "The values with spin–orbit coupling rest on a further run, with no atom moved and the spins started along c. All the others leave it out.", "The states at the Fermi level are averaged over about 0.1 eV.", "A label such as Sr1 counts that element's sites, in the structure's order."], "values": {"formation_energy_eV_per_atom": -0.748, "cohesive_energy_eV_per_atom": 3.08, "band_gap_eV": 0.0, "states_at_fermi_level_per_eV_per_atom": 0.23, "unenhanced_sommerfeld_coefficient_mJ_per_K2_per_mol_of_atoms": 0.54, "density_g_per_cm3": 4.19, "volume_Å3_per_atom": 36.02, "magnetic_order": "antiferromagnetic", "kind_of_order_is_decided_in_this_method": false, "net_moment_μB_per_formula_unit": 0.0, "formation_energy_with_spin_orbit_eV_per_atom": -0.749, "band_gap_with_spin_orbit_eV": 0.0, "states_at_fermi_level_with_spin_orbit_per_eV_per_atom": null, "dimensions_of_bonding": 3, "is_polar": false, "nearest_neighbours_Å": {"Ga–Ga": 2.78, "Sr–Ga": 3.15, "Sr–Sb": 3.3}, "neighbours": {"Sr1": "4 Sb (2 at 3.43 and 2 at 3.61 Å), 9 Sr (1 at 3.48 and 8 at 4.28 to 4.49 Å) and 1 Ga at 3.60 Å", "Sr2": "3 Sb (1 at 3.40 and 2 at 3.43 Å), 3 Ga (2 at 3.41 and 1 at 3.45 Å) and 6 Sr (2 at 3.84, 2 at 4.08 and 2 at 4.28 Å)", "Sr3": "3 Ga (1 at 3.15 and 2 at 3.19 Å), 1 Sb at 3.30 Å and 10 Sr (3 at 3.82 to 3.84 and 7 at 4.33 to 4.60 Å)", "Ga": "2 Ga at 2.78 Å (108° apart) and 7 Sr at 3.15 to 3.60 Å", "Sb": "8 Sr at 3.30 to 3.61 Å"}, "energy_above_hull_meV_per_atom": null}, "structure": {"cell": {"a": 17.411, "b": 4.493, "c": 9.247, "beta": 95.12}, "sites": [["Sr", "4i", 0.0498, 0, 0.172], ["Sr", "4i", 0.2407, 0, 0.8148], ["Sr", "4i", 0.3929, 0, 0.4328], ["Ga", "4i", 0.2125, 0, 0.4406], ["Sb", "4i", 0.3914, 0, 0.0754]], "relaxed_in": "r²SCAN+rVV10", "before_relaxation": {"source": "a calculated one from the Alexandria database", "space_group": "C2/m", "cell": {"a": 17.418, "b": 4.563, "c": 9.347, "beta": 94.43}, "sites": [["Sr", "4i", 0.0499, 0, 0.1735], ["Sr", "4i", 0.2404, 0, 0.8164], ["Sr", "4i", 0.3929, 0, 0.4314], ["Ga", "4i", 0.2119, 0, 0.4371], ["Sb", "4i", 0.3917, 0, 0.074]]}}, "notes_on_the_results": {"notes": ["The energy above the hull has no value, since the competing phases weren't searched for spins that no one atom holds, which could lower them too. Nor were the elements, so the formation energy may be too low. The crystal's state without spin lies at least 117 meV per atom above the hull, by our list of measured and predicted phases in the same method, and perhaps much more.", "The formation energy is relative to fcc Sr (ferromagnetic in r²SCAN+rVV10, unlike the real metal; the moments lower that metal by about 8 meV per Sr atom), α-Ga and rhombohedral Sb.", "The magnetic order is undecided, since the lowest states are too close to rank with confidence. The spin density's absolute value adds up to 0.72 μB per formula unit, and the moments within atomic spheres, without their signs, to 0.11. Before it's relaxed, this state lies 5.6 meV per atom below the one without spin, and 5.7 on a finer k-mesh. DFT often gives a metal weak moments that the real one lacks, so this one's may not be real.", "The lowest ferrimagnetic state lies 0.3 meV per atom above this one, with the full k-points and before either is relaxed.", "It has no gap, as the valence and conduction bands overlap, by at least 0.24 eV.", "With spin–orbit coupling it has no gap, as the valence and conduction bands overlap by at least 0.24 eV. Without it there is none, as they overlap by at least 0.24 eV. The two overlaps come from different k-points, so a change in them needn't all be the coupling's.", "No value is given for the states at the Fermi level with spin–orbit coupling, since the states vary too steeply with energy there for an average to describe them."], "on_the_method": {"known_error": "On compounds with a large volume per atom in our tests, it missed measured formation enthalpies by 0.06 eV per atom and volumes by 1.7% on average. Its competing phases and elements may have used any of our builds. Put on one zero, their energies agreed within 0.13 meV per atom in nine of ten, but about one magnetic run in fifty ended in another state."}}, "run_times": {"relaxation_and_ground_state": ["The learned potential PET-MAD, first guess at the structure, which DFT may not use (10 atoms): 12 s on 4 vCPUs (Intel Xeon).", "r²SCAN+rVV10 single point (10 atoms, 24 k-points, spin-polarised): 34 s on 4 vCPUs (Intel Xeon).", "r²SCAN+rVV10 single point, 2 runs (10 atoms, 108 k-points, light settings): 7 s and 12 s (spin-polarised) on 16 vCPUs (AMD EPYC).", "r²SCAN+rVV10 relaxation, 2 runs (10 atoms): 24 s (270 k-points, 5 steps) and 35 s (108 k-points, spin-polarised, 7 steps) on 16 vCPUs (AMD EPYC).", "r²SCAN+rVV10 single point, 20 runs: from 6 s (10 atoms, 48 k-points, light settings) to 3.6 min (10 atoms, 640 k-points) on 4 vCPUs (Intel Xeon), summing to 24 min.", "r²SCAN+rVV10 single point, 3 runs (spin-polarised): from 97 s (20 atoms, 144 k-points) to 3.4 min (20 atoms, 320 k-points) on 16 vCPUs (Intel Xeon), summing to 7.0 min.", "r²SCAN+rVV10 relaxation, 2 runs (20 atoms, spin-polarised): 73 s (54 k-points, 6 steps) and 1.7 min (144 k-points, 3 steps) on 16 vCPUs (Intel Xeon).", "r²SCAN+rVV10 single point with band energies, 3 runs (20 atoms, 144 k-points, spin-polarised): from 62 s (bands at 31 k-points) to 1.9 min (bands at 109 k-points) on 16 vCPUs (Intel Xeon), summing to 4.0 min.", "r²SCAN+rVV10 single point with density of states (20 atoms, 40 k-points, 320-point k-mesh for the density of states, spin-polarised): 57 s on 16 vCPUs (Intel Xeon).", "r²SCAN+rVV10+SOC single point with density of states (20 atoms, 40 k-points, 320-point k-mesh for the density of states): 24 min on 16 vCPUs (Intel Xeon).", "r²SCAN+rVV10+SOC single point with band energies (20 atoms, 40 k-points, bands at 11 k-points): 30 min on 16 vCPUs (Intel Xeon).", "Together these used 20 vCPU-hours."]}}